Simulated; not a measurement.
{"formula": "RbGd(SO4)2·H2O", "space_group": "P2_1/c", "property": "a calculation that gave no result", "of": {"calculation": "magnetocrystalline anisotropy", "settings": {"functional": "r2SCAN", "self-consistent": true}}, "method": {"name": "magnetocrystalline anisotropy, for the crystal as relaxed in r²SCAN", "program": "dft"}, "notes": ["The remaining notes are on the crystal's structure and ground state.", "The gap in r²SCAN is typically 20 to 30% too narrow, by our tests.", "r²SCAN can choose the wrong magnetic order, or give one to a crystal that really has none."], "caution": "The crystal's structure or ground state is in some doubt; see the notes after the results.", "structure": {"cell": {"a": 10.299, "b": 8.336, "c": 10.473, "beta": 119.42}, "sites": [["Rb", "4e", 0.2073, 0.1591, 0.1797], ["Gd", "4e", 0.255, 0.64, 0.039], ["H", "4e", 0.4434, 0.5598, 0.638], ["H", "4e", 0.3278, 0.5178, 0.4792], ["S", "4e", 0.057, 0.6357, 0.184], ["S", "4e", 0.4944, 0.2058, 0.5977], ["O", "4e", 0.069, 0.7398, 0.5877], ["O", "4e", 0.0857, 0.707, 0.324], ["O", "4e", 0.0957, 0.0677, 0.3883], ["O", "4e", 0.1678, 0.5112, 0.2041], ["O", "4e", 0.342, 0.5834, 0.5619], ["O", "4e", 0.3784, 0.6202, 0.9016], ["O", "4e", 0.4048, 0.0901, 0.6302], ["O", "4e", 0.4027, 0.2119, 0.9593], ["O", "4e", 0.4447, 0.677, 0.2795]], "relaxed_in": "r²SCAN", "starting_structure": "a measured one from the Crystallography Open Database"}, "ground_state": {"method": "r²SCAN", "program": "dft", "energy_above_hull_meV_per_atom": 0, "magnetic_order": "ferromagnetic", "kind_of_order_is_decided_in_this_method": false}, "notes_on_the_results": {"notes": ["The anisotropy is not settled, since the spins' response to spin–orbit coupling comes out unstable. An unstable response may be the method's fault, or the calculated collinear order may be no minimum.", "The remaining notes are on the crystal's structure and ground state.", "The magnetic order is undecided, since the lowest states are too close to rank with confidence."]}, "run_times": {"this_calculation": ["r²SCAN single point with force-theorem magnetic anisotropy, stopped by an error, 3 runs (60 atoms, 20 k-points, spin-polarised): 2.4 to 6.3 min each on 16 vCPUs, summing to 12 min."]}}